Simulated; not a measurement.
{"formula": "Ba2NiFe10Sn2O22", "space_group": "P-3m1", "property": "orbital make-up of the electronic states", "method": {"name": "r²SCAN+U (U = 2.4 eV on Ni and 2.5 eV on Fe), with Löwdin's projections of the states", "program": "our DFT code", "known_error": "In our tests on eleven compounds of Cr to Ni, VASP's U, which acts on other orbitals than our DFT code's, gave the d states 1 to 9 points more of the valence edge, in one made the lowest empty state another band's, and moved the d states' centre up by up to 0.4 eV and the anion's p down by up to 0.6 in the five where those were compared, while another choice of orbitals often changes a share by 10 to 60% of itself."}, "notes": ["Our DFT code projects the states on free atoms' orbitals, made orthogonal by Löwdin's method, and our own script averages over energy, so counts and shares are approximate.", "A shell's centre is the mean energy of the middle 80% of its filled states, over all its element's atoms, and its marks are the means around their 10% and 90% points. Its count includes its share of the bonds, so a formally empty shell has one too.", "What a shell has below the lowest energy that is counted, as in the 2s bands of N, O and F, is left out, so its count can be short.", "Energies are from the valence-band top, and states are counted down to −12 eV, or −17 for Ba 5p and Sn 5s. A shell may have gaps between its marks, so its centre is a mean and needn't be a level. Weight in a distant band can pull a mark far out, and the centre too.", "The U lowers the filled states of the shell that it acts on and raises the empty ones, so these figures depend on its size.", "The shares of the highest filled and the lowest empty state are means over any states that are degenerate with them. Those within 0.3 eV can differ, since a flatter band nearby can outweigh that state.", "The rest of the states lies in shells that aren't named, such as most elements' outer s, or in no orbital, as between the atoms. Most metals' empty p shells aren't projected on, so their neighbours' counts and shares take in part of that weight.", "The empty d shell of Ba is projected on for the shares, and not for the counts.", "The d shell of Ba is wide enough to take in part of the neighbours' states, so its weight in the filled states can be too high.", "These states are calculated without spin–orbit coupling, which would split Ba 5p and Sn 5p.", "The remaining notes are on the crystal's structure and ground state.", "In our tests on oxides, the gap in r²SCAN with a U missed measured ones by 0.5 eV on average, and was about as often too wide as too narrow.", "r²SCAN+U can choose the wrong magnetic order, or give one to a crystal that really has none."], "caution": "The crystal's structure or ground state is in some doubt; see the notes after the results.", "values": {"filled_shells": {"Ba 5p": {"electrons_per_atom": 5.9, "centre_eV": -10.83, "lower_mark_eV": -11.0, "upper_mark_eV": -10.3}, "Ni 3d": {"electrons_per_atom": 8.2, "centre_eV": -2.62, "lower_mark_eV": -5.3, "upper_mark_eV": -0.9}, "Fe 3d": {"electrons_per_atom": 5.7, "centre_eV": -5.77, "lower_mark_eV": -7.4, "upper_mark_eV": -1.9}, "Sn 5s": {"electrons_per_atom": 0.6, "centre_eV": -6.67, "lower_mark_eV": -7.8, "upper_mark_eV": -4.3}, "Sn 5p": {"electrons_per_atom": 0.9, "centre_eV": -4.17, "lower_mark_eV": -6.6, "upper_mark_eV": -2.0}, "O 2p": {"electrons_per_atom": 5.2, "centre_eV": -2.93, "lower_mark_eV": -6.2, "upper_mark_eV": -0.9}}, "shares_within_0.3_eV_of_the_valence_band_top_percent": {"O 2p": 79, "Fe 3d": 16, "Ni 3d": 2, "the rest": 2}, "shares_within_0.3_eV_of_the_conduction_band_bottom_percent": {"Fe 3d": 91, "O 2p": 6, "the rest": 2}, "shares_of_the_highest_filled_state_percent": {"O 2p": 83, "Fe 3d": 15, "the rest": 2}, "shares_of_the_lowest_empty_state_percent": {"Fe 3d": 94, "O 2p": 4, "Ni 3d": 1, "the rest": 1}, "other_spins_edge_below_the_valence_band_top_eV": 0.0, "other_spins_edge_above_the_conduction_band_bottom_eV": 0.55, "top_and_bottom_have_opposite_spins": true}, "structure": {"cell": {"a": 5.937, "c": 14.319}, "sites": [["Ba", "2d", "1/3", "2/3", 0.425], ["Ni", "1a", 0, 0, 0], ["Fe", "2c", 0, 0, 0.3751], ["Fe", "2d", "1/3", "2/3", 0.9534], ["Fe", "6i", 0.169, 0.831, 0.1704], ["Sn", "2d", "1/3", "2/3", 0.6802], ["O", "2c", 0, 0, 0.2408], ["O", "2d", "1/3", "2/3", 0.0879], ["O", "6i", 0.1584, 0.8416, 0.913], ["O", "6i", 0.1748, 0.8252, 0.5915], ["O", "6i", 0.4944, 0.5056, 0.2438]], "relaxed_in": "r²SCAN+U (U = 2.4 eV on Ni and 2.5 eV on Fe)", "starting_structure": "a calculated one from the Open Quantum Materials Database"}, "ground_state": {"method": "r²SCAN+U", "program": "our DFT code", "energy_above_hull_meV_per_atom": 0, "magnetic_order": "ferrimagnetic", "kind_of_order_is_decided_in_this_method": false}, "notes_on_the_results": {"notes": ["The highest energy at which Ba 5p holds most of the states is −10.62 eV, and the next band begins 2.15 eV above that.", "The remaining notes are on the crystal's structure and ground state.", "The magnetic order is undecided, since the lowest states are too close to rank with confidence."]}, "run_times": {"this_property": ["Our DFT code, r²SCAN+U single point with density of states, 2 runs (37 atoms, 75 k-points, 484-point k-mesh for the density of states, spin-polarised): 2.0 to 2.3 min each on 16 vCPUs (AMD EPYC).", "Of these, the runs added for the analysis of the shells (methods run: r²SCAN+U) used 37 vCPU-minutes.", "Of these, the runs added for the analysis of the band edges (methods run: r²SCAN+U) used 31 vCPU-minutes.", "A calculation may also rest on runs that weren't added for it."]}}